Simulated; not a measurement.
{"formula": "ZrIrBi", "space_group": "F-43m", "property": "effective masses", "method": {"name": "r²SCAN without spin–orbit coupling or phonons, as the bare bands' conductivity masses, averaged over each edge's carriers at 300 K", "program": "The DFT code and BoltzTraP2 26.3.1", "known_error": "In our tests against HSE06 with spin–orbit coupling, r²SCAN's mean masses were 8% off for the electrons of 12 semiconductors and 13% off for the holes of nine, which were mostly too light."}, "notes": ["The distance to the next band is the least at one k-point, among the states within 0.1 eV of the edge.", "A density-of-states mass gives the effective density of states at 300 K, and can lie under the conductivity mass where a band isn't parabolic.", "Spin–orbit coupling on its heavy atoms can change the masses markedly.", "Spin–orbit coupling splits a degenerate valence top, and in our tests on nine cubic crystals made the holes' density-of-states mass 1.8 times lighter.", "The remaining notes are on the crystal's structure and ground state.", "The ground state's two gaps alone don't show whether spin–orbit coupling has inverted the bands.", "Without spin–orbit coupling, the gap in r²SCAN of a compound of Pb, Bi or Po can be far wider than the real one, as it is in PbTe and Bi₂Te₃.", "With spin–orbit coupling a gap in r²SCAN is usually too narrow, unless the bands are inverted, so it needn't be nearer the real one than the gap without."], "caution": "Some of these results are doubtful; see the notes after them.", "structure": {"cell": {"a": 6.443}, "sites": [["Zr", "4a", 0, 0, 0], ["Ir", "4c", 0.25, 0.25, 0.25], ["Bi", "4b", 0.5, 0.5, 0.5]], "relaxed_in": "r²SCAN", "starting_structure": "a calculated one, made by putting other elements into a structure from the Materials Project or the Crystallography Open Database and relaxing it with the learned potential PET-OMat"}, "values": {"electron_mass_mₑ": 0.11, "electron_density_of_states_mass_mₑ": 0.093, "effective_density_of_conduction_states_at_300_K_per_cm3": 7.1e+17, "conduction_bottom_at": "Γ", "distance_to_the_next_conduction_band_eV": 2.38, "hole_mass_mₑ": 0.55, "hole_density_of_states_mass_mₑ": 1.8, "effective_density_of_valence_states_at_300_K_per_cm3": 5.8e+19, "valence_top_at": "Γ", "distance_to_the_next_valence_band_eV": 0.0}, "ground_state": {"method": "r²SCAN", "program": "dft", "energy_above_hull_meV_per_atom": 0, "magnetic_order": "none"}, "notes_on_the_results": {"notes": ["Three bands meet at the valence top.", "Spin–orbit coupling may invert these bands, which would make these masses false."]}, "run_times": {"this_property": ["r²SCAN single point with band energies, 6 runs (3 atoms, 7×7×7 k-mesh): from 6 s (bands at 35 k-points) to 10 s (bands at 320 k-points) on 4 vCPUs (AMD EPYC), summing to 50 s.", "BoltzTraP2, band interpolation and Boltzmann transport (3 atoms, 4 bands, 474 irreducible k-points): 23 s on 4 vCPUs (AMD EPYC).", "Together these used 4.9 vCPU-minutes."]}}